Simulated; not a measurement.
{"formula": "Mg2Pd4Pt2P", "space_group": "I4/mmm", "property": "orbital make-up of the electronic states", "method": {"name": "r²SCAN, with Löwdin's projections of the states", "program": "our DFT code", "known_error": "In our tests on 61 crystals, our DFT code and VASP agreed within 0.05 eV on a centre and 1 point on a share nine times in ten, but another choice of orbitals often changes a share by 10 to 60% of itself, and typically moves a centre by 0.1 eV, or by 0.3 for an early metal's d and 0.7 for a metal's p."}, "notes": ["Our DFT code projects the states on free atoms' orbitals, made orthogonal by Löwdin's method, and our own script averages over energy, so counts and shares are approximate.", "A shell's centre is the mean energy of the middle 80% of its filled states, over all its element's atoms, and its marks are the means around their 10% and 90% points. Its count includes its share of the bonds, so a formally empty shell has one too.", "Energies are from the Fermi level, and states are counted down to −12 eV, or −17 for P 3p. A shell may have gaps between its marks, so its centre is a mean and needn't be a level. Weight in a distant band can pull a mark far out, and the centre too.", "Densities of states are of both spins, and are converged to about 5%, except beside narrow peaks and in dips. Those at the Fermi level are averaged over about 0.1 eV, so beside a steep edge they take in its tail.", "The rest of the states lies in shells that aren't named, such as most elements' outer s, or in no orbital, as between the atoms. Most metals' empty p shells aren't projected on, so their neighbours' counts and shares take in part of that weight.", "These states are calculated without spin–orbit coupling, which would split Pt 5d."], "values": {"filled_shells": {"Pd 4d": {"electrons_per_atom": 9.4, "centre_eV": -3.45, "lower_mark_eV": -5.5, "upper_mark_eV": -1.7}, "Pt 5d": {"electrons_per_atom": 9.1, "centre_eV": -3.62, "lower_mark_eV": -5.7, "upper_mark_eV": -1.6}, "P 3p": {"electrons_per_atom": 3.4, "centre_eV": -6.47, "lower_mark_eV": -8.1, "upper_mark_eV": -1.7}}, "states_at_the_fermi_level_per_eV_per_atom": 0.4, "mean_states_per_eV_per_atom_in_ranges_from_the_fermi_level": {"−1.5 to 0 eV": 0.45, "−0.3 to 0 eV": 0.3, "0 to 0.3 eV": 0.44, "0 to 1.5 eV": 0.32}, "shares_at_the_fermi_level_percent": {"Pd 4d": 33, "Pt 5d": 19, "P 3p": 13, "the rest": 34}, "states_at_the_fermi_level_per_eV_per_atom_of_its_element": {"Pd 4d": 0.3, "Pt 5d": 0.34, "P 3p": 0.48}}, "structure": {"cell": {"a": 5.882, "c": 8.328}, "sites": [["Mg", "4d", 0, 0.5, 0.25], ["Pd", "8h", 0.2661, 0.2661, 0], ["Pt", "4e", 0, 0, 0.2643], ["P", "2a", 0, 0, 0]], "relaxed_in": "r²SCAN", "starting_structure": "a calculated one from the Alexandria database"}, "ground_state": {"method": "r²SCAN", "program": "our DFT code", "energy_above_hull_meV_per_atom": 40, "magnetic_order": "none"}, "notes_on_the_results": {"notes": ["Within 1.5 eV of the Fermi level the density of states, per eV and atom and averaged over about 0.1 eV, is highest (1.18) at −1.35 eV. Within 1.5 eV of the Fermi level it is lowest (0.100) at −0.55 eV."]}, "run_times": {"this_property": ["Our DFT code, r²SCAN single point with density of states (9 atoms, 9×9×9 k-mesh, 16×16×16 k-mesh for the density of states): 26 s on 16 vCPUs (AMD EPYC)."]}}